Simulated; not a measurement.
{"formula": "Mg3In4Ga2", "space_group": "C2/c", "property": "relaxed structure and formation energy", "method": {"name": "r²SCAN", "program": "dft", "known_error": "On alloys and other crystals with few anions or none in our tests, it missed measured formation enthalpies by 0.05 eV per atom and volumes by 1.5% on average. Its competing phases and elements may have used any of our builds. Put on one zero, their energies agreed within 0.13 meV per atom in nine of ten, but about one magnetic run in fifty ended in another state."}, "notes": ["A learned potential took the relaxation's first steps, and DFT finished it. No distortion of lower symmetry was looked for, except any that an order of spins or orbitals brings, so the crystal may be unstable against one.", "The hull is built from a list of measured and predicted phases of these elements, in the same method. Most of those were relaxed by a learned potential and then loosely by DFT, which in a few left the potential's cell as it was.", "The states at the Fermi level are averaged over about 0.1 eV.", "A label such as Mg1 counts that element's sites, in the structure's order.", "The formation energy is relative to hcp Mg, tetragonal In and α-Ga.", "Our list of phases has no other structure of this formula, so none was compared."], "structure": {"cell": {"a": 15.147, "b": 5.472, "c": 10.502, "beta": 111.43}, "sites": [["Mg", "4e", 0, 0.0792, 0.25], ["Mg", "8f", 0.1224, 0.4117, 0.8591], ["In", "8f", 0.0528, 0.2598, 0.5539], ["In", "8f", 0.1819, 0.2482, 0.1629], ["Ga", "8f", 0.1915, 0.0827, 0.4339]], "relaxed_in": "r²SCAN", "before_relaxation": {"source": "a calculated one from the Alexandria database", "space_group": "C2/c", "cell": {"a": 15.19, "b": 5.514, "c": 10.804, "beta": 112.39}, "sites": [["Mg", "4e", 0, 0.0811, 0.25], ["Mg", "8f", 0.118, 0.4166, 0.8596], ["In", "8f", 0.0555, 0.2574, 0.5589], ["In", "8f", 0.1862, 0.2493, 0.1698], ["Ga", "8f", 0.1917, 0.0736, 0.4364]]}}, "values": {"formation_energy_eV_per_atom": -0.057, "energy_above_hull_meV_per_atom": 75, "cohesive_energy_eV_per_atom": 2.32, "band_gap_eV": 0.0, "states_at_fermi_level_per_eV_per_atom": 0.38, "unenhanced_sommerfeld_coefficient_mJ_per_K2_per_mol_of_atoms": 0.9, "density_g_per_cm3": 5.51, "volume_Å3_per_atom": 22.51, "magnetic_order": "none", "dimensions_of_bonding": 3, "is_polar": false, "nearest_neighbours_Å": {"Ga–Ga": 2.57, "Mg–Ga": 2.84, "In–Ga": 2.94}, "neighbours": {"Mg1": "2 Ga at 2.84 Å, 6 In (2 at 3.09, 2 at 3.15 and 2 at 3.34 Å) and 4 Mg (2 at 3.23 and 2 at 3.31 Å) [anticuboctahedron]", "Mg2": "3 Ga (1 at 2.90, 1 at 2.96 and 1 at 3.01 Å), 6 In at 3.10 to 3.22 Å and 3 Mg (1 at 3.23, 1 at 3.31 and 1 at 3.58 Å) [distorted anticuboctahedron]", "In1": "1 Ga at 2.98 Å, 5 In at 3.07 to 3.45 Å and 5 Mg at 3.09 to 3.22 Å", "In2": "3 Ga (1 at 2.94, 1 at 3.06 and 1 at 3.08 Å), 4 Mg at 3.11 to 3.34 Å and 5 In at 3.28 to 3.51 Å", "Ga": "1 Ga at 2.57 Å, 4 Mg at 2.84 to 3.01 Å and 4 In at 2.94 to 3.08 Å"}, "lowest_mixture_of_other_formulas": [{"formula": "MgInGa", "space_group": "F-43m", "share_of_atoms": 0.667, "formation_energy_eV_per_atom": -0.144, "structure_is_from": "Alexandria"}, {"formula": "Mg2In5", "space_group": "P4/mbm", "share_of_atoms": 0.222, "formation_energy_eV_per_atom": -0.096, "structure_is_by_analogy": true}, {"formula": "Mg3In4", "space_group": "Cmmm", "share_of_atoms": 0.111, "formation_energy_eV_per_atom": -0.123, "structure_is_by_analogy": true}], "energy_above_that_mixture_meV_per_atom": 75}, "notes_on_the_results": {"notes": ["No moments survive from a start with parallel spins."]}, "run_times": {"relaxation_and_ground_state": ["The learned potential PET-MAD, first guess at the structure, which DFT may not use (18 atoms): 18 s on 4 vCPUs (AMD EPYC).", "r²SCAN single point (18 atoms, 30 k-points, spin-polarised): 43 s on 4 vCPUs (Intel Xeon).", "r²SCAN single point, 3 runs (18 atoms): from 12 s (100 k-points, light settings) to 28 s (240 k-points) on 16 vCPUs (Intel Xeon), summing to 62 s.", "r²SCAN relaxation, 2 runs (18 atoms): 36 s (108 k-points, 7 steps) and 72 s (240 k-points, 8 steps) on 16 vCPUs (Intel Xeon).", "r²SCAN single point with band energies (18 atoms, 120 k-points, bands at 178 k-points): 53 s on 16 vCPUs (Intel Xeon).", "Together these used 64 vCPU-minutes."]}}